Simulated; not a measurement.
{"formula": "Na2CeAcTe4", "space_group": "P2/m", "property": "electric field gradients and quadrupole couplings", "method": {"name": "r²SCAN+rVV10", "program": "dft", "known_error": "In our tests on 74 crystals, none a known magnet or with a U, 83 quadrupole couplings lay typically 10% from the measured ones, but small ones can be far off, and in four salts with nearly degenerate d orbitals Fe's Mössbauer splittings were mostly 1.6 to 3 times too large."}, "notes": ["The gradients are for atoms at rest. Vzz is the tensor's principal value of largest size. A coupling is the size of eQVzz/h, for the isotope's tabulated quadrupole moment Q (Stone, IAEA, INDC(NDS)-0833, 2021). A site's number counts its element's sites in the structure's order.", "Spin–orbit coupling is left out, which can move the gradients at and beside Ce and Te. In our tests it moved some heavy elements' by next to nothing, and Bi's in Bi₂Se₃ by over half.", "We haven't compared a gradient at Ac with measurement, so the known error doesn't cover it.", "The gradients are those of the magnetic state, whose order, uneven filling of the orbitals or slight distortion can give a site a gradient or an asymmetry that the structure's symmetry forbids. Where it makes a site's atoms differ, the largest is given. An NQR line leaves out the hyperfine field of that order, which would split it.", "The remaining notes are on the crystal's structure and ground state.", "r²SCAN leaves the 4f electron of trivalent Ce at the Fermi level, which can make an insulator a metal. A partly filled 4f shell has several states in r²SCAN, and a calculation can end in one that is up to 0.1 eV per atom above the lowest.", "r²SCAN+rVV10 can choose the wrong magnetic order, or give one to a crystal that really has none."], "caution": "The crystal's structure or ground state is in some doubt; see the notes after the results.", "values": {"sites": {"Na1": {"Vzz_1e21_V_per_m2": -0.034, "asymmetry": 0.47, "Vzz_axis": "along b", "isotope": "23Na", "quadrupole_coupling_size_MHz": 0.085, "highest_NQR_line_MHz": 0.044}, "Na2": {"Vzz_1e21_V_per_m2": 0.047, "asymmetry": 0.67, "Vzz_axis": "along a", "isotope": "23Na", "quadrupole_coupling_size_MHz": 0.119, "highest_NQR_line_MHz": 0.064}, "Ce": {"Vzz_1e21_V_per_m2": null}, "Ac": {"Vzz_1e21_V_per_m2": 4.52, "asymmetry": 0.49}, "Te1": {"Vzz_1e21_V_per_m2": -2.76, "asymmetry": 0.55}, "Te2": {"Vzz_1e21_V_per_m2": 2.67, "asymmetry": 0.35}}}, "structure": {"cell": {"a": 7.892, "b": 4.663, "c": 8.082, "beta": 110.01}, "sites": [["Na", "1a", 0, 0, 0], ["Na", "1f", 0, 0.5, 0.5], ["Ce", "1e", 0.5, 0.5, 0], ["Ac", "1g", 0.5, 0, 0.5], ["Te", "2m", 0.2545, 0, 0.7597], ["Te", "2n", 0.249, 0.5, 0.2406]], "relaxed_in": "r²SCAN+rVV10", "starting_structure": "a calculated one from the Alexandria database"}, "ground_state": {"method": "r²SCAN+rVV10", "program": "dft", "energy_above_hull_meV_per_atom": 4, "magnetic_order": "antiferromagnetic"}, "notes_on_the_results": {"notes": ["In 10²¹ V/m², Vzz comes out as +1.17 (asymmetry 0.03) at Ce. That isn't given as a value, since the f shell may be partly filled, and this calculation can't be relied on for which of its orbitals are filled.", "The remaining notes are on the crystal's structure and ground state.", "Beside the open 4f shell of trivalent Ce, the gap in r²SCAN+rVV10 usually opens at the 4f levels, and one of this size was typically a third of HSE06's in our tests."]}, "run_times": {"this_property": ["r²SCAN+rVV10 single point with electric field gradients (16 atoms, 64 k-points, spin-polarised): 2.9 min on 16 vCPUs (Intel Xeon)."]}}